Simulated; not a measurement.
{"formula": "TiTaMn2", "space_group": "P4/mmm", "property": "plasma frequency and Fermi velocity", "method": {"name": "r²SCAN", "program": "The DFT code and BoltzTraP2 26.3.1", "known_error": "In our tests on 28 metals, its plasma frequencies missed the measured ones by 13% in the median and were mostly too high, most of all in the magnets Fe and FeSn, at 1.7 and 2.6 times the measured."}, "notes": ["BoltzTraP2 interpolated the bands from 336 irreducible k-points. The sums over the Fermi surface are at 300 K, without spin–orbit coupling. The plasma frequency is Drude's, unscreened. All electrons are taken to have one mean free path λ, which isn't calculated. Correlations that make electrons heavier are left out.", "These are the figures of the magnetic order that is given, and can change much with that order.", "The remaining notes are on the crystal's structure and ground state.", "r²SCAN can give a metal moments that are too large, or that the real one lacks, and can choose the wrong order."], "structure": {"cell": {"a": 4.258, "c": 3.013}, "sites": [["Ti", "1a", 0, 0, 0], ["Ta", "1c", 0.5, 0.5, 0], ["Mn", "2e", 0, 0.5, 0.5]], "relaxed_in": "r²SCAN", "starting_structure": "a calculated one from the Open Quantum Materials Database"}, "values": {"plasma_frequency_eV": 5.45, "rms_fermi_velocity_1e5_m_per_s": 5.45, "resistivity_times_mean_free_path_1e-16_ohm_m2": 10.0, "lowest_plasma_frequency_eV": 5.41, "highest_plasma_frequency_eV": 5.52, "resistivity_times_mean_free_path_along_best_axis_1e-16_ohm_m2": 9.86, "resistivity_times_mean_free_path_along_worst_axis_1e-16_ohm_m2": 10.1, "spin_polarisation_of_current_percent": -22}, "ground_state": {"method": "r²SCAN", "program": "dft", "energy_above_hull_meV_per_atom": 9, "magnetic_order": "ferrimagnetic"}, "notes_on_the_results": {"notes": ["The plasma frequency is 5.41 eV in the ab plane and 5.52 along c, with a root mean square of 5.45.", "The resistivity times λ is 10.1 × 10⁻¹⁶ Ω m² in the ab plane and 9.86 along c, with a harmonic mean of 10.0.", "The mean plasma frequency is 3.39 eV for the majority spin and 4.26 eV for the minority spin, which add in squares. In these sums the two spins have 0.11 and 0.41 states per eV and atom, with root-mean-square velocities of 7.42 and 4.80 × 10⁵ m/s. With one relaxation time, the current's spin polarisation is 22%, in favour of the minority spin."]}, "run_times": {"this_property": ["r²SCAN single point with band energies (4 atoms, 3,630 k-points, bands at 135 k-points, spin-polarised): 25 s on 4 vCPUs (AMD EPYC).", "r²SCAN single point with band energies, 2 runs (4 atoms, 3,630 k-points, spin-polarised): 13 s (bands at 320 k-points) and 17 s (bands at 336 k-points) on 16 vCPUs (AMD EPYC).", "BoltzTraP2, band interpolation and Boltzmann transport, 2 runs (4 atoms): 13 s (13 bands, 135 irreducible k-points) and 14 s (12 bands, 336 irreducible k-points) on 4 vCPUs (AMD EPYC).", "Together these used 11 vCPU-minutes."]}}